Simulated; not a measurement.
{"formula": "C10H12N2O2", "space_group": "P2_1", "property": "relaxed structure and formation energy", "method": {"name": "r²SCAN+rVV10", "program": "dft", "known_error": "On molecular and organic crystals with hydrogen in our tests, none with a Hubbard U, it put 14 formation energies 0.1 eV per atom below their measured enthalpies, and made volumes 5% too small, on average. Its competing phases and elements may have used any of our builds. Put on one zero, their energies agreed within 0.13 meV per atom in nine of ten, but about one magnetic run in fifty ended in another state."}, "notes": ["The hull is built from a list of measured and predicted phases of these elements, in the same method. Most of those were relaxed by a learned potential and then loosely by DFT, which in a few left the potential's cell as it was.", "The formation energy leaves out zero-point energy, which matters with so much hydrogen.", "The cohesive energy is relative to free atoms, and not to free molecules.", "An organic compound can lie far above the hull and still keep, since its bonds change only over high barriers.", "The groups are judged by their atoms' distances, and leave out bonds to metals.", "A label such as C1 counts that element's sites, in the structure's order.", "The formation energy is relative to graphite, H₂ molecules, O₂ molecules and N₂ molecules.", "Our list of phases has no other structure of this formula, so none was compared.", "In a crystal of molecules, the gap in r²SCAN+rVV10 was typically 35 to 45% narrower than by G₀W₀ in our tests."], "structure": {"cell": {"a": 8.095, "b": 5.853, "c": 9.375, "beta": 101.93}, "sites": [["C", "2a", 0.0259, 0, 0.2333], ["C", "2a", 0.0456, 0.815, 0.1407], ["C", "2a", 0.1441, 0.7319, 0.6359], ["C", "2a", 0.1797, 0.8169, 0.0706], ["C", "2a", 0.2496, 0.699, 0.5216], ["C", "2a", 0.2573, 0.3734, 0.7446], ["C", "2a", 0.2677, 0.1668, 0.1881], ["C", "2a", 0.2935, -0.0018, 0.0912], ["C", "2a", 0.3578, 0.355, 0.6254], ["C", "2a", 0.3865, 0.3603, 0.2236], ["H", "2a", 0.0413, 0.1726, 0.8758], ["H", "2a", 0.0268, 0.8174, 0.5871], ["H", "2a", 0.1747, 0.6099, 0.4265], ["H", "2a", 0.1959, 0.6759, -0.0003], ["H", "2a", 0.2136, 0.8385, 0.725], ["H", "2a", 0.224, 0.2009, 0.7714], ["H", "2a", 0.2892, 0.8645, 0.4863], ["H", "2a", 0.2854, 0.2587, 0.5324], ["H", "2a", 0.3359, 0.4487, 0.8432], ["H", "2a", 0.3697, 0.4602, 0.3197], ["H", "2a", 0.3977, 0.0077, 0.0357], ["H", "2a", 0.4763, 0.2669, 0.6674], ["O", "2a", 0.3998, 0.573, 0.5759], ["O", "2a", 0.4925, 0.4109, 0.1543], ["N", "2a", 0.1059, 0.5109, 0.6946], ["N", "2a", 0.1389, 0.1701, 0.2577]], "relaxed_in": "r²SCAN+rVV10", "before_relaxation": {"source": "a measured one from the Crystallography Open Database", "space_group": "P2_1", "cell": {"a": 8.146, "b": 5.973, "c": 9.581, "beta": 100.94}, "sites": [["C", "2a", 0.0284, 0, 0.2331], ["C", "2a", 0.0462, 0.8231, 0.139], ["C", "2a", 0.1408, 0.7233, 0.6341], ["C", "2a", 0.1797, 0.8265, 0.0693], ["C", "2a", 0.2466, 0.6896, 0.5219], ["C", "2a", 0.251, 0.3703, 0.7395], ["C", "2a", 0.2686, 0.1644, 0.1875], ["C", "2a", 0.2937, 0.0015, 0.0917], ["C", "2a", 0.3521, 0.352, 0.6223], ["C", "2a", 0.3851, 0.3562, 0.2216], ["H", "2a", 0.0324, 0.204, 0.8761], ["H", "2a", 0.0359, 0.8016, 0.592], ["H", "2a", 0.18, 0.6092, 0.4399], ["H", "2a", 0.1936, 0.7088, 0.0059], ["H", "2a", 0.2021, 0.8175, 0.7119], ["H", "2a", 0.2182, 0.219, 0.7662], ["H", "2a", 0.2772, 0.8376, 0.4879], ["H", "2a", 0.2864, 0.2684, 0.5413], ["H", "2a", 0.3201, 0.4401, 0.8246], ["H", "2a", 0.3755, 0.4464, 0.3013], ["H", "2a", 0.3849, 0.0089, 0.0431], ["H", "2a", 0.4556, 0.2663, 0.6578], ["O", "2a", 0.3952, 0.5658, 0.5742], ["O", "2a", 0.4917, 0.4053, 0.1545], ["N", "2a", 0.1012, 0.5058, 0.6914], ["N", "2a", 0.1398, 0.1666, 0.2576]]}}, "values": {"formation_energy_eV_per_atom": -0.161, "energy_above_hull_meV_per_atom": 227, "cohesive_energy_eV_per_atom": 4.79, "band_gap_eV": 2.21, "gap_is_direct": false, "least_direct_gap_eV": 2.23, "density_g_per_cm3": 1.47, "volume_Å3_per_atom": 8.36, "magnetic_order": "none", "covalent_groups_of_non_metals_per_formula_unit": {"C10H12N2O2": 1}, "dimensions_of_bonding": 0, "is_polar": true, "nearest_neighbours_Å": {"C–H": 1.08, "C–O": 1.22, "C–N": 1.34}, "neighbours": {"C1": "2 N at 1.34 and 1.38 Å and 1 C at 1.42 Å", "C2, C4 and C8": "1 H at 1.08 Å and 2 C at 1.38 to 1.42 Å (C–C–C 117 to 120°)", "C3 and C6": "2 H at 1.09 to 1.10 Å (108 to 109° apart), 1 N at 1.46 Å and 1 C at 1.51 to 1.52 Å (N–C–C 110°)", "C5 and C9": "2 H at 1.09 to 1.10 Å (109° apart), 1 O at 1.42 Å and 1 C at 1.51 to 1.52 Å (O–C–C 112°)", "C7": "1 N at 1.34 Å and 2 C at 1.39 and 1.48 Å", "C10": "1 H at 1.11 Å, 1 O at 1.22 Å and 1 C at 1.48 Å (O–C–C 124°)", "H1, H2, H3, H4, H5, H6, H7, H8, H9, H10, H11 and H12": "1 C at 1.08 to 1.11 Å", "O1": "2 C at 1.42 Å (110° apart)", "O2": "1 C at 1.22 Å", "N1": "3 C (1 at 1.38 and 2 at 1.46 Å)", "N2": "2 C at 1.34 Å (119° apart)"}, "lowest_mixture_of_other_formulas": [{"formula": "NH3·H2O", "space_group": "Pbca", "share_of_atoms": 0.538, "formation_energy_eV_per_atom": -0.675}, {"formula": "C", "share_of_atoms": 0.365}, {"formula": "CH4", "space_group": "I-43m", "share_of_atoms": 0.096, "formation_energy_eV_per_atom": -0.258, "structure_is_from": "the Materials Project"}], "energy_above_that_mixture_meV_per_atom": 227}, "measured": ["Measured at 120 K: a = 8.146 Å, b = 5.973 Å, c = 9.581 Å and β = 100.94° (Crystal Structure Report Archive 355, 2007; COD 1519845). The relaxed volume is 5.0% smaller. In the measured cell, the relaxed fractional coordinates put every atom but H within 0.08 Å of its measured place, and every H within 0.22 Å. A measured place of H is often rough, above all where it was found with X-rays, which hardly see H and put it too near the atom that it is bonded to."], "notes_on_the_results": {"notes": ["DFT reaches this structure both by itself and after a learned potential has taken the relaxation's first steps. No distortion of lower symmetry was looked for, except any that an order of spins or orbitals brings, so the crystal may be unstable against one.", "Its volume ends 5% smaller than in the measured structure from which it began. The calculation leaves out thermal and zero-point expansion.", "The strongest bonds, judged by their lengths, form separate C₁₀H₁₂O₂N₂ groups, and the shortest contact between those is H–H at 2.16 Å. Between atoms other than H it is C–O at 2.83 Å.", "No moments survive from a start with parallel spins.", "The band gap is indirect, from the zone-boundary point k = (0.5, 0, 0) to the zone-boundary point k = (0.5, 0, −0.5). The least direct gap lies at the zone-boundary point k = (0.5, 0, 0). Here k is in the reciprocal axes of the conventional cell."]}, "run_times": {"relaxation_and_ground_state": ["The learned potential PET-MAD, first guess at the structure, which DFT may not use (52 atoms): 28 s on 4 vCPUs (Intel Xeon).", "r²SCAN+rVV10 single point, 2 runs (52 atoms, 24 k-points, spin-polarised): 12 to 19 s each on 16 vCPUs.", "r²SCAN+rVV10 relaxation, 5 runs (52 atoms): from 9 s (24 k-points, 2 steps) to 43 s (24 k-points, 15 steps) on 16 vCPUs (Intel Xeon), summing to 2.3 min.", "r²SCAN+rVV10 single point with band energies, 3 runs (52 atoms, 24 k-points): from 13 s (bands at 10 k-points) to 41 s (bands at 76 k-points) on 16 vCPUs (Intel Xeon), summing to 69 s.", "Together these used 65 vCPU-minutes."]}}